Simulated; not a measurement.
{"formula": "K3MnPu2Se6", "space_group": "C2/m", "property": "electric field gradients and quadrupole couplings", "method": {"name": "r²SCAN+rVV10", "program": "dft", "known_error": "In our tests on 74 crystals, none a known magnet or with a U, 83 quadrupole couplings lay typically 10% from the measured ones, but small ones can be far off, and in four salts with nearly degenerate d orbitals Fe's Mössbauer splittings were mostly 1.6 to 3 times too large."}, "notes": ["The gradients are for atoms at rest. Vzz is the tensor's principal value of largest size. A coupling is the size of eQVzz/h, for the isotope's tabulated quadrupole moment Q (Stone, IAEA, INDC(NDS)-0833, 2021). A site's number counts its element's sites in the structure's order.", "Spin–orbit coupling is left out, which can move the gradients at and beside Pu. In our tests it moved some heavy elements' by next to nothing, and Bi's in Bi₂Se₃ by over half.", "The gradients are those of the magnetic state, whose order, uneven filling of the orbitals or slight distortion can give a site a gradient or an asymmetry that the structure's symmetry forbids. Where it makes a site's atoms differ, the largest is given. An NQR line leaves out the hyperfine field of that order, which would split it.", "The remaining notes are on the crystal's structure and ground state.", "A partly filled 5f shell has several states in r²SCAN, and a calculation can end in one that is up to 0.1 eV per atom above the lowest, with another gap and another ranking of the magnetic orders.", "r²SCAN puts the filled 5f levels of plutonium too high and the empty ones too low, which can close a gap, and then makes its magnetic order unreliable.", "Without a U, r²SCAN+rVV10 can turn an insulating sulfide or selenide with moments into a metal, as r²SCAN did GaV₄S₈ in our tests, though most such metals had no gap in HSE06 either.", "r²SCAN+rVV10 can give a metal moments that are too large, or that the real one lacks, and can choose the wrong order."], "caution": "The crystal's structure or ground state is in some doubt; see the notes after the results.", "values": {"sites": {"K1": {"Vzz_1e21_V_per_m2": -1.64, "asymmetry": 0.08, "isotope": "39K", "quadrupole_coupling_size_MHz": 2.4, "highest_NQR_line_MHz": 1.2}, "K2": {"Vzz_1e21_V_per_m2": -1.6, "asymmetry": 0.05, "isotope": "39K", "quadrupole_coupling_size_MHz": 2.33, "highest_NQR_line_MHz": 1.17}, "Mn": {"Vzz_1e21_V_per_m2": 0.69, "asymmetry": 0.27, "Vzz_axis": "at 62° to its shortest bond (to Se)", "isotope": "55Mn", "quadrupole_coupling_size_MHz": 5.48, "highest_NQR_line_MHz": 1.62}, "Pu": {"Vzz_1e21_V_per_m2": null}, "Se1": {"Vzz_1e21_V_per_m2": 4.29, "asymmetry": 0.51}, "Se2": {"Vzz_1e21_V_per_m2": 5.56, "asymmetry": 0.14}}}, "structure": {"cell": {"a": 7.176, "b": 12.526, "c": 7.905, "beta": 108}, "sites": [["K", "2a", 0, 0, 0], ["K", "4g", 0, 0.3324, 0], ["Mn", "2d", 0, 0.5, 0.5], ["Pu", "4h", 0, 0.1664, 0.5], ["Se", "4i", 0.2414, 0, 0.7062], ["Se", "8j", 0.229, 0.3388, 0.702]], "relaxed_in": "r²SCAN+rVV10", "starting_structure": "a calculated one from the Alexandria database"}, "ground_state": {"method": "r²SCAN+rVV10", "program": "dft", "energy_above_hull_meV_per_atom": 27, "magnetic_order": "ferromagnetic", "kind_of_order_is_decided_in_this_method": false}, "notes_on_the_results": {"notes": ["In 10²¹ V/m², Vzz comes out as +25.6 (asymmetry 0.63) at Pu. That isn't given as a value, since the f shell may be partly filled, and this calculation can't be relied on for which of its orbitals are filled.", "By Löwdin's projections, Mn's d orbitals hold 5.30 electrons, and dxy + dx²−y² − (dxz + dyz)/2 − dz² is +0.02, with z along the axis of Vzz. These counts move charge from anions to cations, so they compare only between sites with like neighbours, and to about 0.03 electron. A positive imbalance makes Vzz more positive, but uneven p orbitals, which aren't counted, often outweigh it.", "At K1, K2, Se1 and Se2, a coarser mesh of k-points may change the gradient by up to a quarter, or by 0.04 × 10²¹ V/m² where it is small.", "The remaining notes are on the crystal's structure and ground state.", "The ground state's moments on plutonium are the spins alone, without the orbital moments that spin–orbit coupling brings. The real moments on plutonium, and their order, may be quite different, or they may vanish.", "The magnetic order is undecided, since the lowest states are too close to rank with confidence.", "Spin–orbit coupling takes the ground state's density of states at the Fermi level from 0.29 to 0.42 per eV per atom."]}, "run_times": {"this_property": ["r²SCAN+rVV10 single point with electric field gradients, 2 runs (12 atoms, spin-polarised): 3.2 min (294 k-points) and 7.5 min (525 k-points) on 16 vCPUs (Intel Xeon).", "r²SCAN+rVV10 single point (12 atoms, 288 k-points, spin-polarised): 5.1 min on 16 vCPUs (Intel Xeon).", "Together these used 4.2 vCPU-hours."]}}